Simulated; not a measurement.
{"formula": "AuSn4Se2S", "space_group": "P2/m", "property": "plasma frequency and Fermi velocity", "method": {"name": "r²SCAN+rVV10", "program": "The DFT code and BoltzTraP2 26.3.1", "known_error": "In our tests on 28 metals, its plasma frequencies missed the measured ones by 13% in the median and were mostly too high, most of all in the magnets Fe and FeSn, at 1.7 and 2.6 times the measured."}, "notes": ["BoltzTraP2 interpolated the bands from 6076 irreducible k-points. The sums over the Fermi surface are at 300 K, without spin–orbit coupling. The plasma frequency is Drude's, unscreened. All electrons are taken to have one mean free path λ, which isn't calculated. Correlations that make electrons heavier are left out."], "structure": {"cell": {"a": 7.141, "b": 3.993, "c": 7.195, "beta": 107.92}, "sites": [["Au", "1a", 0, 0, 0], ["Sn", "2m", 0.234, 0, 0.7513], ["Sn", "2n", 0.2311, 0.5, 0.2411], ["Se", "1e", 0.5, 0.5, 0], ["Se", "1g", 0.5, 0, 0.5], ["S", "1f", 0, 0.5, 0.5]], "relaxed_in": "r²SCAN+rVV10", "starting_structure": "a calculated one from the Alexandria database"}, "values": {"plasma_frequency_eV": 4.68, "rms_fermi_velocity_1e5_m_per_s": 8.29, "resistivity_times_mean_free_path_1e-16_ohm_m2": 20.0, "lowest_plasma_frequency_eV": 4.52, "highest_plasma_frequency_eV": 4.96, "resistivity_times_mean_free_path_along_best_axis_1e-16_ohm_m2": 17.2, "resistivity_times_mean_free_path_along_worst_axis_1e-16_ohm_m2": 22.2}, "ground_state": {"method": "r²SCAN+rVV10", "program": "dft", "energy_above_hull_meV_per_atom": 77, "magnetic_order": "none"}, "notes_on_the_results": {"notes": ["The plasma frequency is 4.96 eV at 19° from a, 4.56 along b and 4.52 at 19° from the normal to the ab plane, with a root mean square of 4.68. On their own k-mesh, these sums have 0.30 states per eV and atom at the Fermi level.", "The resistivity times λ is 17.2 × 10⁻¹⁶ Ω m² at 12° from [10−1], 21.3 along b and 22.2 at 12° from [101], with a harmonic mean of 20.0."]}, "run_times": {"this_property": ["r²SCAN+rVV10 single point with band energies, 11 runs (8 atoms, 240 k-points): from 11 s (bands at 113 k-points) to 48 s (bands at 2,025 k-points) on 16 vCPUs (AMD EPYC), summing to 4.7 min.", "BoltzTraP2, band interpolation and Boltzmann transport, 4 runs (8 atoms, 4 bands): from 9 s (113 irreducible k-points) to 32 s (2,124 irreducible k-points) on 4 vCPUs (AMD EPYC), summing to 60 s.", "BoltzTraP2, band interpolation and Boltzmann transport (8 atoms, 4 bands, 6,076 irreducible k-points): 2.2 min on 32 vCPUs (AMD EPYC).", "Together these used 2.5 vCPU-hours."]}}